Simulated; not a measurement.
{"formula": "La2Rh4CuP3", "space_group": "P-4m2", "property": "electric field gradients and quadrupole couplings", "method": {"name": "r²SCAN", "program": "dft", "known_error": "In our tests on 74 crystals, 83 quadrupole couplings of various elements lay typically 10% from the measured ones, and within 25% four times in five, though small ones can be far off."}, "notes": ["The gradients are for atoms at rest. Vzz is the tensor's principal value of largest size. A coupling is the size of eQVzz/h, for the isotope's tabulated quadrupole moment Q (Stone, IAEA, INDC(NDS)-0833, 2021). A site's number counts its element's sites in the structure's order."], "caution": "Some of these results are doubtful; see the notes after them.", "structure": {"cell": {"a": 4.141, "c": 9.861}, "sites": [["La", "2g", 0, 0.5, 0.2587], ["Rh", "1a", 0, 0, 0], ["Rh", "1b", 0.5, 0.5, 0], ["Rh", "2g", 0, 0.5, 0.6298], ["Cu", "1c", 0.5, 0.5, 0.5], ["P", "1d", 0, 0, 0.5], ["P", "2g", 0, 0.5, 0.8656]], "relaxed_in": "r²SCAN", "starting_structure": "a calculated one from the Alexandria database"}, "values": {"sites": {"La": {"Vzz_1e21_V_per_m2": 1.42, "asymmetry": 0.95, "isotope": "139La", "quadrupole_coupling_size_MHz": 7.07, "highest_NQR_line_MHz": 1.37}, "Rh1": {"Vzz_1e21_V_per_m2": -4.37, "asymmetry": 0.0}, "Rh2": {"Vzz_1e21_V_per_m2": -2.31, "asymmetry": 0.0}, "Rh3": {"Vzz_1e21_V_per_m2": 9.75, "asymmetry": 0.22}, "Cu": {"Vzz_1e21_V_per_m2": 0.69, "asymmetry": 0.0, "Vzz_axis": "along c", "isotope": "63Cu", "quadrupole_coupling_size_MHz": 3.69, "highest_NQR_line_MHz": 1.84}, "P1": {"Vzz_1e21_V_per_m2": -0.92, "asymmetry": 0.0}, "P2": {"Vzz_1e21_V_per_m2": -2.22, "asymmetry": 0.3}}}, "ground_state": {"method": "r²SCAN", "program": "dft", "energy_above_hull_meV_per_atom": 50, "magnetic_order": "none"}, "notes_on_the_results": {"notes": ["By Löwdin's projections, Cu's d orbitals hold 9.72 electrons, and dxy + dx²−y² − (dxz + dyz)/2 − dz² is −0.01, with z along the axis of Vzz. These counts move charge from anions to cations, so they compare only between sites with like neighbours, and to about 0.03 electron. A positive imbalance makes Vzz more positive, but uneven p orbitals, which aren't counted, often outweigh it.", "At La, Rh1, Rh2, Rh3, P1 and P2, a coarser mesh of k-points may change the gradient by up to a quarter, or by 0.04 × 10²¹ V/m² where it is small.", "Where the asymmetry is near 1, Vzz's sign and axis say little."]}, "run_times": {"this_property": ["r²SCAN single point with electric field gradients, 2 runs (10 atoms): 20 s (1,152 k-points) and 29 s (2,352 k-points) on 16 vCPUs (AMD EPYC).", "r²SCAN single point (10 atoms, 576 k-points): 49 s on 4 vCPUs (AMD EPYC).", "Together these used 16 vCPU-minutes."]}}